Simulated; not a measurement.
{"formula": "BiCrS2", "space_group": "P2_1/m", "property": "plasma frequency and Fermi velocity", "method": {"name": "r²SCAN+rVV10", "program": "The DFT code and BoltzTraP2 26.3.1", "known_error": "In our tests on 28 metals, its plasma frequencies missed the measured ones by 13% in the median and were mostly too high, most of all in the magnets Fe and FeSn, at 1.7 and 2.6 times the measured."}, "notes": ["BoltzTraP2 interpolated the bands from 1215 irreducible k-points. The sums over the Fermi surface are at 300 K, without spin–orbit coupling. The plasma frequency is Drude's, unscreened. All electrons are taken to have one mean free path λ, which isn't calculated. Correlations that make electrons heavier are left out.", "These are the figures of the magnetic order that is given, and can change much with that order.", "The remaining notes are on the crystal's structure and ground state.", "Without a U, r²SCAN+rVV10 can turn an insulating sulfide or selenide with moments into a metal, as r²SCAN did GaV₄S₈ in our tests, though most such metals had no gap in HSE06 either.", "r²SCAN+rVV10 can give a metal moments that are too large, or that the real one lacks, and can choose the wrong order."], "caution": "The crystal's structure or ground state is in some doubt; see the notes after the results.", "structure": {"cell": {"a": 5.999, "b": 3.51, "c": 8.422, "beta": 104.04}, "sites": [["Bi", "2e", 0.25, 0.25, 0.0033], ["Cr", "2e", 0.7543, 0.25, 0.4992], ["S", "2e", 0.1402, 0.25, 0.6617], ["S", "2e", 0.3619, 0.25, 0.3452]], "relaxed_in": "r²SCAN+rVV10", "starting_structure": "a calculated one from the Alexandria database"}, "values": {"plasma_frequency_eV": 4.84, "rms_fermi_velocity_1e5_m_per_s": 12.3, "resistivity_times_mean_free_path_1e-16_ohm_m2": 26.1, "lowest_plasma_frequency_eV": 0.98, "highest_plasma_frequency_eV": 5.99, "resistivity_times_mean_free_path_along_best_axis_1e-16_ohm_m2": 16.8, "resistivity_times_mean_free_path_along_worst_axis_1e-16_ohm_m2": 574}, "ground_state": {"method": "r²SCAN+rVV10", "program": "dft", "energy_above_hull_meV_per_atom": 0, "magnetic_order": "antiferromagnetic"}, "notes_on_the_results": {"notes": ["The plasma frequency is 5.99 eV along b, 5.78 along a and 0.98 normal to the ab plane, with a root mean square of 4.84. On their own k-mesh, these sums have 0.13 states per eV and atom at the Fermi level.", "The resistivity times λ is 16.8 × 10⁻¹⁶ Ω m² along b, 18.7 along a and 574 normal to the ab plane, with a harmonic mean of 26.1.", "The remaining notes are on the crystal's structure and ground state.", "The crystal's relaxation began in space group P3m1 with 4 atoms in the primitive cell, and didn't keep that symmetry.", "The pattern of the opposed spins is in doubt, since the order that was lowest in rougher runs seems to lack a change of structure by which the ground state gained."]}, "run_times": {"this_property": ["r²SCAN+rVV10 single point with band energies, 9 runs (16 atoms, 1,000 k-points, spin-polarised): from 96 s (bands at 64 k-points) to 3.3 min (bands at 428 k-points) on 16 vCPUs, summing to 23 min.", "BoltzTraP2, band interpolation and Boltzmann transport, 4 runs (16 atoms, 10 bands): from 7 s (64 irreducible k-points) to 15 s (1,215 irreducible k-points) on 4 vCPUs (Intel Xeon), summing to 45 s.", "Together these used 6.2 vCPU-hours."]}}